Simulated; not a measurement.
{"formula": "Pd5ZnAl4", "space_group": "P4/mmm", "property": "relaxed structure and formation energy", "method": {"name": "r²SCAN", "program": "dft", "known_error": "On alloys and other crystals with few anions or none in our tests, it missed measured formation enthalpies by 0.05 eV per atom and volumes by 1.5% on average. Its competing phases and elements may have used any of our builds. Put on one zero, their energies agreed within 0.13 meV per atom in nine of ten, but about one magnetic run in fifty ended in another state."}, "notes": ["A learned potential took the relaxation's first steps, and DFT finished it. No distortion of lower symmetry was looked for, except any that an order of spins or orbitals brings, so the crystal may be unstable against one.", "The hull is built from a list of measured and predicted phases of these elements, in the same method. Most of those were relaxed by a learned potential and then loosely by DFT, which in a few left the potential's cell as it was.", "In our tests the cohesive energies of 22 transition metals missed by 0.4 eV per atom on average, and a compound carries its elements' errors in proportion.", "The states at the Fermi level are averaged over about 0.1 eV.", "A label such as Pd1 counts that element's sites, in the structure's order.", "The formation energy is relative to fcc Pd (ferromagnetic in r²SCAN, unlike the real metal; the moments lower that metal by about 10 meV per Pd atom), hcp Zn and fcc Al.", "Our list of phases has no other structure of this formula, so none was compared."], "values": {"formation_energy_eV_per_atom": -0.839, "energy_above_hull_meV_per_atom": 22, "cohesive_energy_eV_per_atom": 4.47, "band_gap_eV": 0.0, "states_at_fermi_level_per_eV_per_atom": 0.31, "unenhanced_sommerfeld_coefficient_mJ_per_K2_per_mol_of_atoms": 0.72, "density_g_per_cm3": 8.28, "volume_Å3_per_atom": 14.15, "magnetic_order": "none", "dimensions_of_bonding": 3, "is_polar": false, "nearest_neighbours_Å": {"Pd–Al": 2.6, "Pd–Zn": 2.66}, "neighbours": {"Pd1": "8 Al at 2.64 Å and 6 Pd (4 at 3.05 and 2 at 3.06 Å)", "Pd2": "8 Al (4 at 2.64 and 4 at 2.65 Å) and 6 Pd (1 at 3.00, 4 at 3.05 and 1 at 3.06 Å)", "Pd3": "4 Al at 2.60 Å, 4 Zn at 2.66 Å and 6 Pd (1 at 3.00, 4 at 3.05 and 1 at 3.13 Å)", "Zn": "8 Pd at 2.66 Å, 2 Al at 3.02 Å and 4 Zn at 3.05 Å", "Al1": "8 Pd at 2.64 Å and 6 Al (4 at 3.05, 1 at 3.06 and 1 at 3.07 Å)", "Al2": "8 Pd (4 at 2.60 and 4 at 2.65 Å), 1 Zn at 3.02 Å and 5 Al (4 at 3.05 and 1 at 3.07 Å)"}, "lowest_mixture_of_other_formulas": [{"formula": "PdAl", "space_group": "P2_13", "share_of_atoms": 0.8, "formation_energy_eV_per_atom": -0.926, "structure_is_from": "the Materials Project"}, {"formula": "PdZn", "space_group": "P4/mmm", "share_of_atoms": 0.2, "formation_energy_eV_per_atom": -0.596, "structure_is_from": "the Materials Project"}], "energy_above_that_mixture_meV_per_atom": 22}, "structure": {"cell": {"a": 3.046, "c": 15.249}, "sites": [["Pd", "1a", 0, 0, 0], ["Pd", "2g", 0, 0, 0.2004], ["Pd", "2g", 0, 0, 0.3973], ["Zn", "1d", 0.5, 0.5, 0.5], ["Al", "2h", 0.5, 0.5, 0.1004], ["Al", "2h", 0.5, 0.5, 0.3017]], "relaxed_in": "r²SCAN", "before_relaxation": {"source": "a calculated one from the Alexandria database", "space_group": "P4/mmm", "cell": {"a": 3.054, "c": 15.57}, "sites": [["Pd", "1a", 0, 0, 0], ["Pd", "2g", 0, 0, 0.1988], ["Pd", "2g", 0, 0, 0.3948], ["Zn", "1d", 0.5, 0.5, 0.5], ["Al", "2h", 0.5, 0.5, 0.0992], ["Al", "2h", 0.5, 0.5, 0.2991]]}}, "notes_on_the_results": {"notes": ["The relaxed crystal is itself among the listed phases, one from Alexandria.", "No lower state came from starting with parallel spins."]}, "run_times": {"relaxation_and_ground_state": ["The learned potential PET-MAD, first guess at the structure, which DFT may not use (10 atoms): 12 s on 4 vCPUs (AMD EPYC).", "r²SCAN single point, 5 runs (10 atoms): from 9 s (256 k-points, light settings) to 17 s (256 k-points, spin-polarised, light settings) on 4 vCPUs (AMD EPYC), summing to 66 s.", "r²SCAN relaxation (10 atoms, 288 k-points, 7 steps): 21 s on 4 vCPUs (AMD EPYC).", "r²SCAN relaxation (10 atoms, 676 k-points, 5 steps): 10 s on 16 vCPUs (AMD EPYC).", "r²SCAN single point with band energies (10 atoms, 324 k-points, bands at 162 k-points): 10 s on 16 vCPUs (AMD EPYC).", "Together these used 12 vCPU-minutes."]}}